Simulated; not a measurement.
{"property": "capture of carriers at a defect's level", "host": "wurtzite AlN", "formula": "AlN", "space_group": "P6_3mc", "defect": "Si on a site of Al next to Zr on a site of Al", "symbol": "Si_Al–Zr_Al", "level": "(+2/+1)", "series": ["Capture at the levels of Si_Al–Zr_Al in wurtzite AlN", "Capture at the (+2/+1) level of Si_Al in wurtzite AlN, alone and with a neighbouring defect", "Capture at the (+2/+1) level of Zr_Al in wurtzite AlN, alone and with a neighbouring defect"], "method": "Every value is calculated by DFT, and not measured, in our plane-wave PAW DFT code. Each is under its method's name: the screened hybrid HSE06; DD-r²SCAN, which is r²SCAN with a share of 1/ε∞ = 0.236 of unscreened exact exchange; the middle-range hybrid HISS; or plain r²SCAN, whose gap is too narrow. The cell has 160 sites, on r²SCAN's lattice, with one mean-value k-point and smooth cutoffs centred on 480 eV (HSE06 and HISS) and 510 eV (DD-r²SCAN and r²SCAN). Each charge's start came from a search of many sites, shapes and spins in r²SCAN and HSE06, on an earlier build. HSE06 relaxed those starts. To find two states that a downhill path joins, one charge's structure is then given the other charge and relaxed. Each method relaxed both states at those spins, and followed each along the line through the minima, with closed shells kept unpolarised. Lower electronic states were searched for at both minima's structures, and not at the other points. The points take a looser SCF tolerance than the default, which moved a test's energy by under 0.2 meV. Where the carrier leaves its orbital on the defect, the difference of the two curves is extended as a straight line. Levels have Kumagai and Oba's correction (Phys. Rev. B 89, 195205), and count from that method's own band edges. The ions beyond the cell are added, as a second vibration that a point charge displaces, to the relaxation energies, Huang–Rhys factors, light, barriers and cross-sections. Cross-sections follow Alkauskas, Yan and Van de Walle (Phys. Rev. B 90, 075202), on each method's anharmonic curves. All take HSE06's electron–phonon coupling with the bands within 26 meV of the edge, uncorrected for the cell's charge, and a point charge's Sommerfeld factor at HSE06's harmonic mean mass. That analysis is by our own code. There is no spin–orbit coupling, dispersion term, vibrational entropy or narrowing of the gap by vibrations.", "lab_check": {"result": "This kind missed most of the marks that were set before it was compared with measurements. Only its levels passed. The figures are HSE06's, mostly for Si, Ge and GaN, and no gate oxide or silicon nitride was checked.", "levels": "Passed in HSE06 and DD-r²SCAN, and missed in the other two. 55 of 57 were found, and missed by 0.13 eV on average (10% of the gap), and by up to 0.67. DD-r²SCAN's missed by 0.13, HISS's by 0.18 and r²SCAN's by 0.28. Differences within a host missed by 0.14 eV, which is 90% of their mean size, though those over 0.2 eV had the right sign in 93% of pairs. The only three in oxides (Ga₂O₃ and ZnO) were all about 0.4 eV too shallow (34 to 71% of their depth). HSE06's gaps of GaN and AlN are 8% too narrow, and the other hybrids' 5 to 16% too wide. Oxides' gaps may be further off.", "relaxation_energies": "Missed. 20 were too large by 0.17 eV on average (53% of the measured mean), as an offset and not a factor, and the other hybrids' were larger still. In GaN about 0.07 eV of that comes from how the measured ones are defined. Changes within a host were good to 28%, and those over 0.1 eV had the right sign in 96% of pairs. Ten phonon energies were 37% too low, largely as they leave out the ions beyond the cell.", "light": "Missed. All 16 energies were too low, by 0.45 eV on average (17%; DD-r²SCAN's missed by 12% and HISS's by 11%) and by up to 1.3 in ZnO, though changes over 0.2 eV within a host all had the right sign. Ten widths in GaN were within 11% on average, but their order was unreliable.", "cross_sections": "Missed badly. 30 of 44 got a value. The 16 that release under three times their relaxation energy were off by a median factor of 10, and by up to 10⁵. The other 14 were off by a median factor of about 6,000, and by up to 10¹⁰ or more, nearly all too low, as were all 7 at attractive centres.", "barriers": "Missed. The cross-sections' own had a value for only 11, which missed by 0.02 eV on average, or as much as their size. Of the 16 classical barriers on the curves, 8 were under 0.1 eV, and the rest were 0.12 to 2.3 eV. So a high barrier or a small cross-section here doesn't show that the real capture is slow."}, "known_error": "A random sample, of 69 levels of 25 defects, was repeated in HSE06 in a cell about twice as large, at one k-point. In gaps over 2 eV the levels moved by 0.3% of the gap on average, the relaxation energies by 1.5% of their mean and the barriers by 5% of theirs. In narrower gaps those were 1.3%, 7% and 27%, the last mostly in a few cases. Cross-sections typically moved under twofold, but at worst by over 10⁵ (in Ge). By the later, fuller set of those repeats, about one in nine distances between the minima, and one in seven Huang–Rhys factors, moved by 10% or more. Searching 26 crossings in all coordinates changed their barriers by about 20% of their mean, and lowered 5 by over 0.1 eV. In a small cell, VASP's HSE06 repeated 172 sums of the two relaxation energies to 0.3% of their mean in the wider gaps, and to 0.5% in the narrower. In one more it ended in another electronic state, and was 55% higher. A barrier that rests on an extended curve is rough. Searching 61 defects again, with three times the random moves, found a lower state at 7 of their 183 stable charges (4%).", "definitions": "Q is the mass-weighted distance along the straight line from the higher charge's minimum (x = 0) to the lower's (x = 1). A charge's relaxation energy is its energy at the other's structure above its own minimum. Its phonon energy is from the cell's curvature along Q about that minimum, and its Huang–Rhys factor counts the phonons in its relaxation. A barrier on the curves is the least classical energy at which the two states meet, with the carrier at its band's edge. Tunnelling or a crossing off the line can make a real activation energy far lower, and a repulsive centre's field adds to it. Marcus's is (released − λ)²/4λ, for the mean relaxation energy λ, where the two are within twofold. A capture is inverted if it releases more than the final charge's relaxation energy. Light's energies are vertical ones, between the level and that band's edge. They're given where they lie in the gap and both charges keep the carrier on the defect, and don't show that it glows. A width is at half height, for a Gaussian. It takes one vibration along the line for all those in the cell, and so is narrower than they would give wherever soft and stiff ones both take part. A cross-section is for direct capture by many phonons alone, into one final structure, and is the coefficient over √(3kT/m), with the density-of-states mass. It leaves out capture through excited or hydrogen-like states, other vibrations, Auger capture and light, so a real one can be far larger. The carrier is taken to be in its band, though many oxides trap holes by themselves. A host's atom between the sites, with an empty site beside it, has sometimes just swung aside by about 1 Å, with its bonds whole. A small v is a vacancy.", "notes_with_values_in_HSE06_unless_they_name_another_method": ["Some of these results are doubtful; see the notes after them."], "band_gap_eV": {"HSE06": 5.59, "DD-r²SCAN": 6.65, "HISS": 6.62, "r²SCAN": 4.91}, "level_above_valence_band_eV": {"HSE06": 3.91, "DD-r²SCAN": 4.41, "HISS": 4.36, "r²SCAN": 3.39}, "distance_between_the_minima_u½Å": {"HSE06": 1.61, "DD-r²SCAN": 1.59, "HISS": 1.57, "r²SCAN": 1.58}, "longest_move_of_an_atom_Å": {"HSE06": 0.14, "DD-r²SCAN": 0.14, "HISS": 0.13, "r²SCAN": 0.14}, "part_of_each_relaxation_energy_from_ions_beyond_the_cell_eV": 0.2, "states": [{"charge": 2, "net_spin_μB": 0, "structure_in_HSE06": "One Si lies on a 4-fold site of Al, with 4 N at 1.75 to 1.78 Å. One Zr lies on a 4-fold site of Al, with 5 N at 2.02 to 2.86 Å. Those two atoms are 3.18 Å apart.", "relaxation_energy_eV": {"HSE06": 0.77, "DD-r²SCAN": 0.82, "HISS": 0.84, "r²SCAN": 0.75}, "phonon_energy_meV": {"HSE06": 44, "DD-r²SCAN": 47, "HISS": 48, "r²SCAN": 44}, "Huang_Rhys_factor": {"HSE06": 15.0, "DD-r²SCAN": 15.0, "HISS": 15.0, "r²SCAN": 14.0}}, {"charge": 1, "net_spin_μB": 1, "structure_in_HSE06": "One Si lies on a 4-fold site of Al, with 4 N at 1.73 to 1.79 Å. One Zr lies on a 4-fold site of Al, with 5 N at 2.03 to 2.73 Å. Those two atoms are 3.25 Å apart.", "relaxation_energy_eV": {"HSE06": 0.74, "DD-r²SCAN": 0.79, "HISS": 0.82, "r²SCAN": 0.71}, "phonon_energy_meV": {"HSE06": 42, "DD-r²SCAN": 44, "HISS": 45, "r²SCAN": 42}, "Huang_Rhys_factor": {"HSE06": 15.0, "DD-r²SCAN": 15.0, "HISS": 15.0, "r²SCAN": 14.0}}], "electron_capture": {"reaction": "Si_Al–Zr_Al(+2) + e⁻ → Si_Al–Zr_Al(+1)", "centre": "attractive", "energy_released_eV": {"HSE06": 1.69, "DD-r²SCAN": 2.24, "HISS": 2.25, "r²SCAN": 1.52}, "barrier_rests_on_an_extended_curve_in": "HSE06, DD-r²SCAN, HISS and r²SCAN", "Marcus's_barrier_eV": {"HSE06": 0.29, "DD-r²SCAN": 0.64, "HISS": 0.61, "r²SCAN": 0.21}, "emitted_light_eV": {"HSE06": 0.95, "DD-r²SCAN": 1.45, "HISS": 1.44, "r²SCAN": 0.8}, "its_width_at_0_K_eV": {"HSE06": 0.49, "DD-r²SCAN": 0.51, "HISS": 0.52, "r²SCAN": 0.48}, "absorbed_light_that_frees_the_carrier_eV": {"HSE06": 2.46, "DD-r²SCAN": 3.06, "HISS": 3.09, "r²SCAN": 2.27}, "doubts_on_the_cross_section": "An attractive centre often captures much faster through its hydrogen-like states.", "direct_multiphonon_cross_section_at_300_K_cm²": {"HSE06": 2.2e-17, "DD-r²SCAN": 4.4e-20, "HISS": 7.4e-20, "r²SCAN": 9.3e-17}, "its_range_among_the_hybrids_in_decades": 2.7, "in_HSE06": {"coupling_eV_per_u½Å": 0.012, "coupling_taken_at": "Si_Al–Zr_Al(+1)", "Sommerfeld_factor_at_300_K": 22.0, "coefficient_at_300_K_cm³_per_s": 4.8e-10, "cross_section_cm²": {"150 K": 2.5e-17, "450 K": 3.1e-17}, "its_activation_energy_near_300_K_eV": 0.01}}, "hole_capture": {"reaction": "Si_Al–Zr_Al(+1) + h⁺ → Si_Al–Zr_Al(+2)", "centre": "repulsive", "energy_released_eV": {"HSE06": 3.91, "DD-r²SCAN": 4.41, "HISS": 4.36, "r²SCAN": 3.39}, "barrier_on_the_curves_eV": {"HSE06": "over 2.5", "DD-r²SCAN": "over 2.5", "HISS": "over 2.5", "r²SCAN": "over 2.5"}, "Marcus's_barrier_eV": {"HSE06": "over 2.5", "DD-r²SCAN": "over 2.5", "HISS": "over 2.5", "r²SCAN": 2.4}, "emitted_light_eV": {"HSE06": 3.13, "DD-r²SCAN": 3.59, "HISS": 3.52, "r²SCAN": 2.63}, "its_width_at_0_K_eV": {"HSE06": 0.51, "DD-r²SCAN": 0.52, "HISS": 0.53, "r²SCAN": 0.51}, "absorbed_light_that_frees_the_carrier_eV": {"HSE06": 4.65, "DD-r²SCAN": 5.2, "HISS": 5.18, "r²SCAN": 4.1}, "doubts_on_the_cross_section": "In HSE06 the capture releases over three times its relaxation energy, where one vibration gives far too little, and other routes usually take over.", "direct_multiphonon_cross_section_at_300_K_cm²": {"HSE06": "under 1e-24", "DD-r²SCAN": "under 1e-24", "HISS": "under 1e-24", "r²SCAN": "under 1e-24"}, "in_HSE06": {"coupling_eV_per_u½Å": 0.0049, "coupling_taken_at": "Si_Al–Zr_Al(+2)", "Sommerfeld_factor_at_300_K": 0.0011}}, "agreement_between_methods": {"the_level_lies": {"in the gap's upper half": "HSE06, DD-r²SCAN, HISS and r²SCAN"}, "the_lower_barrier_on_the_curves_is": {"the electron's": "HSE06, DD-r²SCAN, HISS and r²SCAN"}, "the_electron's_capture_is": {"inverted": "HSE06, DD-r²SCAN, HISS and r²SCAN"}, "the_hole's_capture_is": {"inverted": "HSE06, DD-r²SCAN, HISS and r²SCAN"}, "range_of_λ_among_the_hybrids_as_percent_of_its_mean": 9}, "atoms_in_HSE06": {"orbital_that_takes_the_carrier": "By Löwdin's projections at x = 0.5 and one k-point, which can make like atoms differ, it has 71% on Zr1 (mostly d), and 2% on the half of the atoms that is furthest from the defect.", "bonds_and_near_distances_that_change_most_Å_from_+2_to_+1": ["N7–Zr1 2.054 → 2.204", "N8–Zr1 2.864 → 2.728", "N2–Zr1 2.081 → 2.159", "N5–Zr1 2.018 → 2.089", "N7–Al2 1.922 → 1.876", "Al1–N7 1.905 → 1.861"], "columns": "atom | place at x = 0, in Å from the defect's middle | move to x = 1, in Å | moments at x = 0 and 1, in μB | Bader charges likewise", "nearest_atoms": ["Si1 | 1.59 0.00 0.06 | 0.01 -0.01 0.01 | 0.00 0.01 | 3.13 3.13", "Zr1 | -1.59 0.00 -0.06 | -0.06 -0.03 -0.12 | 0.00 0.59 | 2.37 1.99", "N1 | 3.02 -0.84 -0.51 | 0.02 0.01 0.01 | 0.00 0.00 | -2.46 -2.46", "N2 | 0.21 -0.92 -0.56 | 0.07 -0.02 0.00 | 0.00 0.04 | -2.29 -2.36", "N3 | 1.52 1.68 -0.51 | 0.01 0.00 0.01 | 0.00 0.00 | -2.46 -2.46", "N4 | 1.53 0.00 1.83 | 0.01 0.00 0.01 | 0.00 0.00 | -2.46 -2.46", "N5 | -1.59 1.95 -0.59 | 0.03 0.07 -0.03 | 0.00 0.03 | -2.25 -2.33", "N6 | -3.28 -0.97 -0.59 | -0.09 -0.05 -0.01 | 0.00 0.01 | -2.25 -2.30", "N7 | -1.58 0.01 2.00 | -0.01 -0.01 0.02 | 0.00 0.04 | -2.27 -2.36", "N8 | -1.58 0.00 -2.92 | 0.00 0.01 0.01 | 0.00 0.02 | -2.47 -2.48", "Al1 | -0.01 -0.91 2.56 | -0.03 0.01 -0.02 | 0.00 0.02 | 2.48 2.48", "Al2 | -3.17 -0.91 2.57 | 0.02 0.01 -0.01 | 0.00 0.01 | 2.48 2.48"]}, "curves_in_HSE06": {"columns": "x | Q in u½Å | the cell's energy in eV above its own minimum, of Si_Al–Zr_Al(+2) | of Si_Al–Zr_Al(+1). Brackets mark a point that the curve leaves out, as one charge's electrons are changing their state there or before it, and a dash one that wasn't obtained.", "points": ["-1.93 | -3.10 | 2.618 | –", "-1.45 | -2.32 | 1.415 | –", "-0.97 | -1.56 | 0.613 | (1.990)", "-0.49 | -0.78 | 0.148 | 1.176", "0.00 | 0.00 | 0.000 | 0.541", "0.25 | 0.40 | 0.038 | 0.305", "0.50 | 0.80 | 0.148 | 0.136", "0.75 | 1.20 | 0.327 | 0.034", "1.00 | 1.61 | 0.573 | 0.000", "1.51 | 2.42 | 1.266 | 0.139", "2.06 | 3.30 | 2.287 | 0.597", "2.62 | 4.21 | 3.613 | 1.397", "3.22 | 5.17 | 5.300 | 2.597"]}, "host_crystal": {"primitive_cell_Å": ["3.1071 0.0000 0.0000", "-1.5536 2.6908 0.0000", "0.0000 0.0000 4.9789"], "supercell_matrix": [[-4, 0, 0], [1, -2, 2], [2, 5, 0]], "nearest_image_Å": 12.4, "means_over_directions_in_r²SCAN": {"optical_permittivity": 4.24, "static_permittivity": 8.23, "mean_longitudinal_optical_phonon_meV": 113}, "masses_of_one_band_and_valley_in_HSE06": {"electron": {"density_of_states": 0.3, "harmonic_mean": 0.3}, "hole": {"density_of_states": 1.6, "harmonic_mean": 0.64}}}, "notes_on_the_results": {"notes_with_values_in_HSE06_unless_they_name_another_method": ["In the search for starts this pair at +2 lay above its separated parts at every Fermi level, so there it isn't bound, and would last only while they can't move."]}, "run_times": ["HSE06 relaxation and search for lower electronic states in our DFT code, 3 runs (160 atoms): 16 to 27 s each on one H100.", "HSE06 in our DFT code: both charges' relaxations, the points of both curves, and the searches for lower electronic states (160 atoms): 147 s on one H100.", "HSE06 relaxation of the perfect supercell, and band edges in the primitive cell, in our DFT code (160 atoms): 16 s on one H200.", "HSE06 electron–phonon couplings with the band edges in our DFT code (160 atoms): 89 s on one H100.", "DD-r²SCAN in our DFT code: both charges' relaxations, the points of both curves, and the searches for lower electronic states (160 atoms): 179 s on one H100.", "DD-r²SCAN relaxation of the perfect supercell, and band edges in the primitive cell, in our DFT code (160 atoms): 17 s on one H200.", "HISS in our DFT code: both charges' relaxations, the points of both curves, and the searches for lower electronic states (160 atoms): 189 s on one H100.", "HISS relaxation of the perfect supercell, and band edges in the primitive cell, in our DFT code (160 atoms): 34 s on one H200.", "r²SCAN in our DFT code: both charges' relaxations, the points of both curves, and the searches for lower electronic states (160 atoms): 508 s on 32 vCPUs (AMD EPYC 9755).", "r²SCAN relaxation of the perfect supercell, and band edges in the primitive cell, in our DFT code (160 atoms): 12 s on one H200."]}